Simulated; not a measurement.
{"material": "amorphous PrTaO₄ on GaN", "family": "amorphous insulators on GaN and silicon carbide", "design": {"channel": "GaN", "host": "Pr", "guest": "Ta", "share": 0.5, "nitrogen": 0}, "what": "one periodic stack of amorphous PrTaO₄ and GaN(0001), with two interfaces", "formula": "Ga120Pr17Ta17H18N120O77", "method": "Quenched from the melt with the learned potential PET-MAD, and partly relaxed in r²SCAN (our DFT code) with the channel's inner planes held. The barriers use this stack's line-up, HSE06 edges for the channel, and dielectric-dependent PBE0 edges for the vibrating glass. The channel is two mirrored halves, whose backs are capped with hydrogen and face each other across a gap.", "check_against_measurements": {"summary": "Barriers for holes were compared with 18 photoemission values from three groups, mostly of simple oxides on GaN. A change of insulator within one group's values was 0.63 eV off, against 1.03 eV for predicting no change, but among the metal oxides alone it was hardly better than predicting no change. Barriers for electrons failed the same check (1.6 eV off, no better than no change), and oxynitrides, the interface's own dipole and the other properties are unchecked.", "properties": {"barrier for holes": {"bar": "missed, with an error in a change of 0.63 eV, where 0.5 was allowed and predicting no change gives 1.03", "least_change_taken_as_resolved": "0.65 eV"}}, "failed": {"barrier for electrons": "an error in a change of 1.63 eV, against a bar of 0.50 and 1.60 for predicting no change"}}, "known_limit": "Against 12 measured cases on GaN and SiC, ten of this method's conduction edges were within about 0.8 eV, as often high as low. MgO's was about 3 eV too low, and that of an oxide of Al and Ti 1.5 eV too high. So a change in the barrier for electrons between insulators was no better than predicting none. Where our DFT code holds a lanthanide's 4f shell in the core, it uses pslibrary's PAW files with an added f projector. That projector was set by agreement with VASP, so a repeat in VASP isn't wholly independent.", "caveats": ["The learned potential treated Pr as La. DFT has Pr with its 4f shell in the core, so the edges leave out any 4f levels.", "By our own rule, a cell is partly crystallised if its cations' strongest Bragg peak is over half a perfect crystal's. Glassy ones have 0.15 to 0.4 of it, and some lie between.", "The hybrid's gaps of these glasses can miss those of real films by about 2 eV either way. Silica's is 9.9 eV against a measured 8.9 (Afanas'ev and Stesmans, 2000), and MgO's barriers on GaN are 2.3 eV for holes and 0.1 for electrons, against a measured 1.2 and 2.8 (Supardan and colleagues, 2019)."], "against_photoemission": "This very pair wasn't compared. In the check's Ta₂O₅ on GaN, the insulator's conduction edge over the channel's valence edge is 0.78 eV above one group's measured value, and the barrier for holes is 0.44 eV above one group's measured value. This design may miss by another amount.", "quench_ps": 13.8, "partly_crystallised": false, "strongest_bragg_peak_of_the_cations": 0.288, "barriers_ev": {"electrons": 1.641, "holes": 1.166}, "r2scan_gap_at_one_k_point_ev": 2.128, "largest_force_left_ev_angstrom": 0.087, "structure_from_learned_potential": {"lattice_angstrom": [[9.567, 5.524, 0.0], [-9.567, 5.524, 0.0], [0.0, 0.0, 46.235]], "sites_fractional": [["Ga", 0.9935, 0.4973, 0.6069], ["Ga", 0.1612, 0.8336, 0.6081], ["Ga", 0.9954, 0.9999, 0.6044], ["Ga", 0.1672, 0.3399, 0.6085], ["Ga", 0.3304, 0.6665, 0.6072], ["Ga", 0.3321, 0.1668, 0.5992], ["Ga", 0.4998, 0.496, 0.6094], ["Ga", 0.6612, 0.8292, 0.6072], ["Ga", 0.4998, 0.9989, 0.6048], ["Ga", 0.6654, 0.3292, 0.6067], ["Ga", 0.8325, 0.6715, 0.6062], ["Ga", 0.829, 0.1638, 0.6073], ["N", 0.1623, 0.6672, 0.5941], ["N", 0.3288, 0.9971, 0.593], ["N", 0.1657, 0.1713, 0.5934], ["N", 0.3354, 0.5015, 0.5941], ["N", 0.4954, 0.8298, 0.5928], ["N", 0.5007, 0.3317, 0.5924], ["N", 0.6623, 0.6629, 0.5934], ["N", 0.8269, 0.9969, 0.5927], ["N", 0.6659, 0.1657, 0.5918], ["N", 0.8295, 0.5009, 0.5937], ["N", 0.9999, 0.8351, 0.5919], ["N", 0.9975, 0.332, 0.5936], ["Ga", 0.1662, 0.6667, 0.5511], ["Ga", 0.3325, 0.9977, 0.5498], ["Ga", 0.1651, 0.1679, 0.5499], ["Ga", 0.3341, 0.5003, 0.5514], ["Ga", 0.4996, 0.8321, 0.5506], ["Ga", 0.5023, 0.3355, 0.5498], ["Ga", 0.6659, 0.6661, 0.5511], ["Ga", 0.8313, 0.9994, 0.5505], ["Ga", 0.6673, 0.167, 0.5502], ["Ga", 0.8331, 0.5003, 0.5509], ["Ga", 0.0002, 0.833, 0.5502], ["Ga", 0.9995, 0.333, 0.5511], ["N", 0.0, 0.5, 0.5368], ["N", 0.1667, 0.8333, 0.5368], ["N", 0.0, 0.0, 0.5368], ["N", 0.1667, 0.3333, 0.5368], ["N", 0.3333, 0.6667, 0.5368], ["N", 0.3333, 0.1667, 0.5368], ["N", 0.5, 0.5, 0.5368], ["N", 0.6667, 0.8333, 0.5368], ["N", 0.5, 0.0, 0.5368], ["N", 0.6667, 0.3333, 0.5368], ["N", 0.8333, 0.6667, 0.5368], ["N", 0.8333, 0.1667, 0.5368], ["Ga", 0.0, 0.5, 0.4945], ["Ga", 0.1667, 0.8333, 0.4945], ["Ga", 0.0, 0.0, 0.4945], ["Ga", 0.1667, 0.3333, 0.4945], ["Ga", 0.3333, 0.6667, 0.4945], ["Ga", 0.3333, 0.1667, 0.4945], ["Ga", 0.5, 0.5, 0.4945], ["Ga", 0.6667, 0.8333, 0.4945], ["Ga", 0.5, 0.0, 0.4945], ["Ga", 0.6667, 0.3333, 0.4945], ["Ga", 0.8333, 0.6667, 0.4945], ["Ga", 0.8333, 0.1667, 0.4945], ["N", 0.1667, 0.6667, 0.4807], ["N", 0.3333, 1.0, 0.4807], ["N", 0.1667, 0.1667, 0.4807], ["N", 0.3333, 0.5, 0.4807], ["N", 0.5, 0.8333, 0.4807], ["N", 0.5, 0.3333, 0.4807], ["N", 0.6667, 0.6667, 0.4807], ["N", 0.8333, 1.0, 0.4807], ["N", 0.6667, 0.1667, 0.4807], ["N", 0.8333, 0.5, 0.4807], ["N", 0.0, 0.8333, 0.4807], ["N", 1.0, 0.3333, 0.4807], ["Ga", 0.1667, 0.6667, 0.4383], ["Ga", 0.3333, 1.0, 0.4383], ["Ga", 0.1667, 0.1667, 0.4383], ["Ga", 0.3333, 0.5, 0.4383], ["Ga", 0.5, 0.8333, 0.4383], ["Ga", 0.5, 0.3333, 0.4383], ["Ga", 0.6667, 0.6667, 0.4383], ["Ga", 0.8333, 1.0, 0.4383], ["Ga", 0.6667, 0.1667, 0.4383], ["Ga", 0.8333, 0.5, 0.4383], ["Ga", 0.0, 0.8333, 0.4383], ["Ga", 1.0, 0.3333, 0.4383], ["N", 0.0, 0.5, 0.4245], ["N", 0.1667, 0.8333, 0.4245], ["N", 0.0, 0.0, 0.4245], ["N", 0.1667, 0.3333, 0.4245], ["N", 0.3333, 0.6667, 0.4245], ["N", 0.3333, 0.1667, 0.4245], ["N", 0.5, 0.5, 0.4245], ["N", 0.6667, 0.8333, 0.4245], ["N", 0.5, 0.0, 0.4245], ["N", 0.6667, 0.3333, 0.4245], ["N", 0.8333, 0.6667, 0.4245], ["N", 0.8333, 0.1667, 0.4245], ["Ga", 0.0, 0.5, 0.3822], ["Ga", 0.1667, 0.8333, 0.3822], ["Ga", 0.0, 0.0, 0.3822], ["Ga", 0.1667, 0.3333, 0.3822], ["Ga", 0.3333, 0.6667, 0.3822], ["Ga", 0.3333, 0.1667, 0.3822], ["Ga", 0.5, 0.5, 0.3822], ["Ga", 0.6667, 0.8333, 0.3822], ["Ga", 0.5, 0.0, 0.3822], ["Ga", 0.6667, 0.3333, 0.3822], ["Ga", 0.8333, 0.6667, 0.3822], ["Ga", 0.8333, 0.1667, 0.3822], ["N", 0.1667, 0.6667, 0.3683], ["N", 0.3333, 1.0, 0.3683], ["N", 0.1667, 0.1667, 0.3683], ["N", 0.3333, 0.5, 0.3683], ["N", 0.5, 0.8333, 0.3683], ["N", 0.5, 0.3333, 0.3683], ["N", 0.6667, 0.6667, 0.3683], ["N", 0.8333, 1.0, 0.3683], ["N", 0.6667, 0.1667, 0.3683], ["N", 0.8333, 0.5, 0.3683], ["N", 0.0, 0.8333, 0.3683], ["N", 1.0, 0.3333, 0.3683], ["H", 0.3333, 1.0, 0.3463], ["H", 0.1667, 0.1667, 0.3463], ["H", 0.3333, 0.5, 0.3463], ["H", 0.5, 0.8333, 0.3463], ["H", 0.6667, 0.6667, 0.3463], ["H", 0.6667, 0.1667, 0.3463], ["H", 0.8333, 0.5, 0.3463], ["H", 0.0, 0.8333, 0.3463], ["H", 1.0, 0.3333, 0.3463], ["Ga", 0.9964, 0.4966, 0.0003], ["Ga", 0.1656, 0.8319, 0.9998], ["Ga", 0.9993, 0.9946, 0.0003], ["Ga", 0.1602, 0.3333, 0.0008], ["Ga", 0.3294, 0.6646, 0.9964], ["Ga", 0.3346, 0.1636, 0.0], ["Ga", 0.4998, 0.5011, 0.9975], ["Ga", 0.6653, 0.8328, 0.002], ["Ga", 0.4994, 0.9983, 0.9995], ["Ga", 0.6673, 0.3333, 0.9999], ["Ga", 0.8312, 0.6653, 0.001], ["Ga", 0.8318, 0.1649, 0.003], ["N", 0.1643, 0.6627, 0.0132], ["N", 0.3337, 0.9989, 0.0138], ["N", 0.1669, 0.1653, 0.0123], ["N", 0.3322, 0.4992, 0.0124], ["N", 0.4959, 0.8311, 0.0131], ["N", 0.4995, 0.334, 0.0128], ["N", 0.6631, 0.6649, 0.014], ["N", 0.8345, 0.999, 0.0148], ["N", 0.6648, 0.1659, 0.0139], ["N", 0.8314, 0.4977, 0.0141], ["N", 0.9982, 0.8303, 0.0143], ["N", 0.9958, 0.332, 0.0154], ["Ga", 0.167, 0.666, 0.0555], ["Ga", 0.3334, 0.9997, 0.056], ["Ga", 0.1669, 0.1665, 0.0557], ["Ga", 0.3341, 0.501, 0.0551], ["Ga", 0.4984, 0.8326, 0.0557], ["Ga", 0.5001, 0.3341, 0.0556], ["Ga", 0.6658, 0.6658, 0.0562], ["Ga", 0.8338, 0.9997, 0.0568], ["Ga", 0.6659, 0.1666, 0.0563], ["Ga", 0.8334, 0.4995, 0.0563], ["Ga", 0.0, 0.8328, 0.0563], ["Ga", 0.9999, 0.3339, 0.057], ["N", 0.0, 0.5, 0.07], ["N", 0.1667, 0.8333, 0.07], ["N", 0.0, 0.0, 0.07], ["N", 0.1667, 0.3333, 0.07], ["N", 0.3333, 0.6667, 0.07], ["N", 0.3333, 0.1667, 0.07], ["N", 0.5, 0.5, 0.07], ["N", 0.6667, 0.8333, 0.07], ["N", 0.5, 0.0, 0.07], ["N", 0.6667, 0.3333, 0.07], ["N", 0.8333, 0.6667, 0.07], ["N", 0.8333, 0.1667, 0.07], ["Ga", 0.0, 0.5, 0.1123], ["Ga", 0.1667, 0.8333, 0.1123], ["Ga", 0.0, 0.0, 0.1123], ["Ga", 0.1667, 0.3333, 0.1123], ["Ga", 0.3333, 0.6667, 0.1123], ["Ga", 0.3333, 0.1667, 0.1123], ["Ga", 0.5, 0.5, 0.1123], ["Ga", 0.6667, 0.8333, 0.1123], ["Ga", 0.5, 0.0, 0.1123], ["Ga", 0.6667, 0.3333, 0.1123], ["Ga", 0.8333, 0.6667, 0.1123], ["Ga", 0.8333, 0.1667, 0.1123], ["N", 0.1667, 0.6667, 0.1262], ["N", 0.3333, 1.0, 0.1262], ["N", 0.1667, 0.1667, 0.1262], ["N", 0.3333, 0.5, 0.1262], ["N", 0.5, 0.8333, 0.1262], ["N", 0.5, 0.3333, 0.1262], ["N", 0.6667, 0.6667, 0.1262], ["N", 0.8333, 1.0, 0.1262], ["N", 0.6667, 0.1667, 0.1262], ["N", 0.8333, 0.5, 0.1262], ["N", 0.0, 0.8333, 0.1262], ["N", 1.0, 0.3333, 0.1262], ["Ga", 0.1667, 0.6667, 0.1685], ["Ga", 0.3333, 1.0, 0.1685], ["Ga", 0.1667, 0.1667, 0.1685], ["Ga", 0.3333, 0.5, 0.1685], ["Ga", 0.5, 0.8333, 0.1685], ["Ga", 0.5, 0.3333, 0.1685], ["Ga", 0.6667, 0.6667, 0.1685], ["Ga", 0.8333, 1.0, 0.1685], ["Ga", 0.6667, 0.1667, 0.1685], ["Ga", 0.8333, 0.5, 0.1685], ["Ga", 0.0, 0.8333, 0.1685], ["Ga", 1.0, 0.3333, 0.1685], ["N", 0.0, 0.5, 0.1824], ["N", 0.1667, 0.8333, 0.1824], ["N", 0.0, 0.0, 0.1824], ["N", 0.1667, 0.3333, 0.1824], ["N", 0.3333, 0.6667, 0.1824], ["N", 0.3333, 0.1667, 0.1824], ["N", 0.5, 0.5, 0.1824], ["N", 0.6667, 0.8333, 0.1824], ["N", 0.5, 0.0, 0.1824], ["N", 0.6667, 0.3333, 0.1824], ["N", 0.8333, 0.6667, 0.1824], ["N", 0.8333, 0.1667, 0.1824], ["Ga", 0.0, 0.5, 0.2247], ["Ga", 0.1667, 0.8333, 0.2247], ["Ga", 0.0, 0.0, 0.2247], ["Ga", 0.1667, 0.3333, 0.2247], ["Ga", 0.3333, 0.6667, 0.2247], ["Ga", 0.3333, 0.1667, 0.2247], ["Ga", 0.5, 0.5, 0.2247], ["Ga", 0.6667, 0.8333, 0.2247], ["Ga", 0.5, 0.0, 0.2247], ["Ga", 0.6667, 0.3333, 0.2247], ["Ga", 0.8333, 0.6667, 0.2247], ["Ga", 0.8333, 0.1667, 0.2247], ["N", 0.1667, 0.6667, 0.2385], ["N", 0.3333, 1.0, 0.2385], ["N", 0.1667, 0.1667, 0.2385], ["N", 0.3333, 0.5, 0.2385], ["N", 0.5, 0.8333, 0.2385], ["N", 0.5, 0.3333, 0.2385], ["N", 0.6667, 0.6667, 0.2385], ["N", 0.8333, 1.0, 0.2385], ["N", 0.6667, 0.1667, 0.2385], ["N", 0.8333, 0.5, 0.2385], ["N", 0.0, 0.8333, 0.2385], ["N", 1.0, 0.3333, 0.2385], ["H", 0.3333, 1.0, 0.2606], ["H", 0.1667, 0.1667, 0.2606], ["H", 0.3333, 0.5, 0.2606], ["H", 0.5, 0.8333, 0.2606], ["H", 0.6667, 0.6667, 0.2606], ["H", 0.6667, 0.1667, 0.2606], ["H", 0.8333, 0.5, 0.2606], ["H", 0.0, 0.8333, 0.2606], ["H", 1.0, 0.3333, 0.2606], ["O", 0.6743, 0.4231, 0.7283], ["O", 0.8502, 0.2099, 0.7559], ["Pr", 0.4572, 0.2646, 0.8652], ["Pr", 0.3846, 0.4414, 0.688], ["O", 0.538, 0.1473, 0.8257], ["Pr", 0.0919, 0.3888, 0.7541], ["O", 0.4791, 0.0903, 0.8996], ["O", 0.8442, 0.9159, 0.6916], ["O", 0.1173, 0.327, 0.8595], ["O", 0.5162, 0.0325, 0.9595], ["O", 0.1254, 0.6056, 0.8561], ["Ta", 0.1947, 0.0821, 0.7329], ["O", 0.0593, 0.8212, 0.8969], ["O", 0.4321, 0.6928, 0.7017], ["O", 0.4948, 0.1314, 0.69], ["O", 0.2486, 0.145, 0.8986], ["O", 0.6206, 0.6219, 0.6931], ["O", 0.1658, 0.3602, 0.6483], ["O", 0.024, 0.9334, 0.7541], ["Ta", 0.134, 0.9872, 0.8769], ["O", 0.6471, 0.8146, 0.7333], ["O", 0.2147, 0.1659, 0.8417], ["O", 0.9744, 0.9727, 0.9602], ["O", 0.8376, 0.9311, 0.799], ["O", 0.4247, 0.3729, 0.8154], ["Pr", 0.9923, 0.1669, 0.678], ["O", 0.363, 0.4822, 0.8945], ["Pr", 0.8511, 0.9996, 0.749], ["Pr", 0.4408, 0.9177, 0.8637], ["Ta", 0.6984, 0.5137, 0.9326], ["O", 0.1656, 0.8329, 0.9612], ["O", 0.3398, 0.8121, 0.82], ["O", 0.3455, 0.7159, 0.8918], ["Pr", 0.7457, 0.5114, 0.6801], ["O", 0.8139, 0.1523, 0.6471], ["O", 0.2874, 0.121, 0.7722], ["O", 0.3283, 0.7589, 0.7489], ["Ta", 0.6456, 0.1499, 0.6699], ["Ta", 0.1403, 0.6917, 0.8189], ["O", 0.9854, 0.4912, 0.6479], ["O", 0.0664, 0.1677, 0.7299], ["O", 0.7488, 0.9313, 0.907], ["Ta", 0.7185, 0.303, 0.8214], ["O", 0.2545, 0.9442, 0.7281], ["Pr", 0.4003, 0.9728, 0.7779], ["Pr", 0.1262, 0.6841, 0.9291], ["O", 0.497, 0.4503, 0.6473], ["O", 0.942, 0.4726, 0.7392], ["Pr", 0.0763, 0.9703, 0.8061], ["O", 0.3805, 0.5085, 0.7492], ["Pr", 0.5126, 0.7027, 0.9263], ["Ta", 0.2442, 0.3383, 0.8257], ["Ta", 0.4564, 0.6989, 0.7445], ["O", 0.6712, 0.6306, 0.907], ["Ta", 0.7547, 0.3087, 0.7409], ["Ta", 0.1433, 0.5364, 0.6702], ["Pr", 0.3559, 0.8871, 0.6866], ["O", 0.9412, 0.7288, 0.6995], ["Ta", 0.5041, 0.1676, 0.9377], ["O", 0.532, 0.3402, 0.9137], ["Pr", 0.8806, 0.1316, 0.8712], ["O", 0.1247, 0.3292, 0.9619], ["O", 0.1638, 0.8341, 0.7869], ["O", 0.7022, 0.4146, 0.8494], ["O", 0.0936, 0.5581, 0.7909], ["O", 0.8427, 0.2489, 0.8319], ["O", 0.1421, 0.4141, 0.6998], ["O", 0.5014, 0.0049, 0.6438], ["O", 0.9666, 0.9557, 0.8591], ["O", 0.5693, 0.1692, 0.7543], ["O", 0.3202, 0.5361, 0.8366], ["Pr", 0.0587, 0.7151, 0.7427], ["O", 0.9951, 0.7342, 0.8287], ["O", 0.9969, 0.1647, 0.9185], ["O", 0.9738, 0.4676, 0.9598], ["O", 0.8465, 0.5353, 0.9102], ["O", 0.3483, 0.2633, 0.7224], ["O", 0.8044, 0.6344, 0.9622], ["O", 0.3308, 0.6689, 0.9568], ["O", 0.8552, 0.7042, 0.6457], ["O", 0.6802, 0.8578, 0.9621], ["O", 0.7791, 0.2638, 0.7007], ["O", 0.149, 0.6655, 0.696], ["O", 0.1087, 0.4562, 0.9093], ["O", 0.5034, 0.5029, 0.9569], ["Pr", 0.2814, 0.3163, 0.9321], ["Ta", 0.6651, 0.8192, 0.8166], ["O", 0.616, 0.969, 0.6901], ["O", 0.8239, 0.2539, 0.9077], ["O", 0.6337, 0.8007, 0.6464], ["O", 0.1351, 0.2736, 0.7933], ["O", 0.7398, 0.3818, 0.7846], ["Ta", 0.8425, 0.0035, 0.942], ["Pr", 0.489, 0.348, 0.765], ["Pr", 0.8358, 0.6624, 0.8685], ["O", 0.675, 0.3111, 0.6463], ["O", 0.658, 0.3279, 0.9583], ["O", 0.6488, 0.9317, 0.8445], ["O", 0.3547, 0.1653, 0.9583], ["O", 0.5395, 0.7705, 0.7849], ["Ta", 0.9662, 0.3236, 0.9346], ["O", 0.2585, 0.9684, 0.8529], ["O", 0.1511, 0.8539, 0.6487], ["O", 0.9947, 0.0036, 0.6438], ["Ta", 0.6464, 0.8067, 0.6864], ["Ta", 0.0015, 0.8619, 0.6694], ["Ta", 0.235, 0.5234, 0.8739], ["O", 0.3008, 0.6585, 0.6478], ["O", 0.1274, 0.027, 0.6918], ["O", 0.6756, 0.6793, 0.834], ["O", 0.8347, 0.1558, 0.9618]]}, "structure_after_r2scan": {"lattice_angstrom": [[9.567, 5.524, 0.0], [-9.567, 5.524, 0.0], [0.0, 0.0, 46.235]], "sites_fractional": [["Ga", 0.996, 0.4994, 0.6078], ["Ga", 0.1656, 0.8358, 0.6086], ["Ga", 0.9986, 0.001, 0.6047], ["Ga", 0.1688, 0.3415, 0.6081], ["Ga", 0.3334, 0.6681, 0.6074], ["Ga", 0.3353, 0.1701, 0.6007], ["Ga", 0.4992, 0.4955, 0.6091], ["Ga", 0.6642, 0.8308, 0.6075], ["Ga", 0.5035, 0.0012, 0.6061], ["Ga", 0.6677, 0.3301, 0.6081], ["Ga", 0.8357, 0.6731, 0.6074], ["Ga", 0.8327, 0.1655, 0.6084], ["N", 0.165, 0.6685, 0.5943], ["N", 0.3328, 0.0002, 0.5935], ["N", 0.1684, 0.1732, 0.5933], ["N", 0.3361, 0.5033, 0.5935], ["N", 0.4984, 0.8319, 0.593], ["N", 0.5045, 0.3327, 0.5924], ["N", 0.6649, 0.6637, 0.5939], ["N", 0.8301, 0.9987, 0.593], ["N", 0.6694, 0.1674, 0.5925], ["N", 0.8317, 0.5021, 0.5943], ["N", 0.0031, 0.8361, 0.5922], ["N", 0.9989, 0.3343, 0.5937], ["Ga", 0.1663, 0.6667, 0.5515], ["Ga", 0.3331, 0.9983, 0.5504], ["Ga", 0.1658, 0.1681, 0.5502], ["Ga", 0.3343, 0.5007, 0.5514], ["Ga", 0.4999, 0.8325, 0.5509], ["Ga", 0.5028, 0.3353, 0.5502], ["Ga", 0.6664, 0.6662, 0.5515], ["Ga", 0.8317, 0.9999, 0.5509], ["Ga", 0.6678, 0.1673, 0.5509], ["Ga", 0.8331, 0.5004, 0.5515], ["Ga", 0.0004, 0.833, 0.5505], ["Ga", 0.9994, 0.3332, 0.5514], ["N", 0.0, 0.5, 0.5368], ["N", 0.1667, 0.8333, 0.5368], ["N", 0.0, 0.0, 0.5368], ["N", 0.1667, 0.3333, 0.5368], ["N", 0.3333, 0.6667, 0.5368], ["N", 0.3333, 0.1667, 0.5368], ["N", 0.5, 0.5, 0.5368], ["N", 0.6667, 0.8333, 0.5368], ["N", 0.5, 0.0, 0.5368], ["N", 0.6667, 0.3333, 0.5368], ["N", 0.8333, 0.6667, 0.5368], ["N", 0.8333, 0.1667, 0.5368], ["Ga", 0.0, 0.5, 0.4945], ["Ga", 0.1667, 0.8333, 0.4945], ["Ga", 0.0, 0.0, 0.4945], ["Ga", 0.1667, 0.3333, 0.4945], ["Ga", 0.3333, 0.6667, 0.4945], ["Ga", 0.3333, 0.1667, 0.4945], ["Ga", 0.5, 0.5, 0.4945], ["Ga", 0.6667, 0.8333, 0.4945], ["Ga", 0.5, 0.0, 0.4945], ["Ga", 0.6667, 0.3333, 0.4945], ["Ga", 0.8333, 0.6667, 0.4945], ["Ga", 0.8333, 0.1667, 0.4945], ["N", 0.1667, 0.6667, 0.4807], ["N", 0.3333, 1.0, 0.4807], ["N", 0.1667, 0.1667, 0.4807], ["N", 0.3333, 0.5, 0.4807], ["N", 0.5, 0.8333, 0.4807], ["N", 0.5, 0.3333, 0.4807], ["N", 0.6667, 0.6667, 0.4807], ["N", 0.8333, 1.0, 0.4807], ["N", 0.6667, 0.1667, 0.4807], ["N", 0.8333, 0.5, 0.4807], ["N", 0.0, 0.8333, 0.4807], ["N", 1.0, 0.3333, 0.4807], ["Ga", 0.1667, 0.6667, 0.4383], ["Ga", 0.3333, 1.0, 0.4383], ["Ga", 0.1667, 0.1667, 0.4383], ["Ga", 0.3333, 0.5, 0.4383], ["Ga", 0.5, 0.8333, 0.4383], ["Ga", 0.5, 0.3333, 0.4383], ["Ga", 0.6667, 0.6667, 0.4383], ["Ga", 0.8333, 1.0, 0.4383], ["Ga", 0.6667, 0.1667, 0.4383], ["Ga", 0.8333, 0.5, 0.4383], ["Ga", 0.0, 0.8333, 0.4383], ["Ga", 1.0, 0.3333, 0.4383], ["N", 0.0, 0.5, 0.4245], ["N", 0.1667, 0.8333, 0.4245], ["N", 0.0, 0.0, 0.4245], ["N", 0.1667, 0.3333, 0.4245], ["N", 0.3333, 0.6667, 0.4245], ["N", 0.3333, 0.1667, 0.4245], ["N", 0.5, 0.5, 0.4245], ["N", 0.6667, 0.8333, 0.4245], ["N", 0.5, 0.0, 0.4245], ["N", 0.6667, 0.3333, 0.4245], ["N", 0.8333, 0.6667, 0.4245], ["N", 0.8333, 0.1667, 0.4245], ["Ga", 0.0, 0.5, 0.3822], ["Ga", 0.1667, 0.8333, 0.3822], ["Ga", 0.0, 0.0, 0.3822], ["Ga", 0.1667, 0.3333, 0.3822], ["Ga", 0.3333, 0.6667, 0.3822], ["Ga", 0.3333, 0.1667, 0.3822], ["Ga", 0.5, 0.5, 0.3822], ["Ga", 0.6667, 0.8333, 0.3822], ["Ga", 0.5, 0.0, 0.3822], ["Ga", 0.6667, 0.3333, 0.3822], ["Ga", 0.8333, 0.6667, 0.3822], ["Ga", 0.8333, 0.1667, 0.3822], ["N", 0.1667, 0.6667, 0.3683], ["N", 0.3333, 1.0, 0.3683], ["N", 0.1667, 0.1667, 0.3683], ["N", 0.3333, 0.5, 0.3683], ["N", 0.5, 0.8333, 0.3683], ["N", 0.5, 0.3333, 0.3683], ["N", 0.6667, 0.6667, 0.3683], ["N", 0.8333, 1.0, 0.3683], ["N", 0.6667, 0.1667, 0.3683], ["N", 0.8333, 0.5, 0.3683], ["N", 0.0, 0.8333, 0.3683], ["N", 1.0, 0.3333, 0.3683], ["H", 0.3333, 1.0, 0.3463], ["H", 0.1667, 0.1667, 0.3463], ["H", 0.3333, 0.5, 0.3463], ["H", 0.5, 0.8333, 0.3463], ["H", 0.6667, 0.6667, 0.3463], ["H", 0.6667, 0.1667, 0.3463], ["H", 0.8333, 0.5, 0.3463], ["H", 0.0, 0.8333, 0.3463], ["H", 1.0, 0.3333, 0.3463], ["Ga", 0.0001, 0.4987, 0.9997], ["Ga", 0.1676, 0.8328, 0.9994], ["Ga", 0.0007, 0.9951, 0.0002], ["Ga", 0.1639, 0.3346, 0.0006], ["Ga", 0.3326, 0.6666, 0.996], ["Ga", 0.3367, 0.1653, 0.9996], ["Ga", 0.5022, 0.5031, 0.9969], ["Ga", 0.6676, 0.8349, 0.0016], ["Ga", 0.501, 0.0003, 0.9995], ["Ga", 0.6697, 0.3349, 0.9996], ["Ga", 0.8333, 0.6664, 0.0009], ["Ga", 0.8346, 0.1667, 0.0025], ["N", 0.1673, 0.664, 0.0131], ["N", 0.3356, 0.0008, 0.0138], ["N", 0.1687, 0.1658, 0.0124], ["N", 0.3351, 0.501, 0.0124], ["N", 0.4984, 0.8333, 0.013], ["N", 0.5022, 0.3358, 0.0126], ["N", 0.6653, 0.6667, 0.0138], ["N", 0.8365, 0.0008, 0.0148], ["N", 0.6677, 0.1678, 0.0138], ["N", 0.8344, 0.4987, 0.0139], ["N", 0.0001, 0.8311, 0.0143], ["N", 0.9989, 0.3336, 0.015], ["Ga", 0.1673, 0.6662, 0.0553], ["Ga", 0.3336, 0.0, 0.0559], ["Ga", 0.1672, 0.1666, 0.0556], ["Ga", 0.3345, 0.5013, 0.0549], ["Ga", 0.4986, 0.8328, 0.0555], ["Ga", 0.5004, 0.3344, 0.0553], ["Ga", 0.6658, 0.666, 0.0559], ["Ga", 0.8339, 0.9999, 0.0566], ["Ga", 0.6662, 0.1668, 0.0561], ["Ga", 0.8338, 0.4996, 0.056], ["Ga", 0.0002, 0.8329, 0.0562], ["Ga", 0.0002, 0.3341, 0.0566], ["N", 0.0, 0.5, 0.07], ["N", 0.1667, 0.8333, 0.07], ["N", 0.0, 0.0, 0.07], ["N", 0.1667, 0.3333, 0.07], ["N", 0.3333, 0.6667, 0.07], ["N", 0.3333, 0.1667, 0.07], ["N", 0.5, 0.5, 0.07], ["N", 0.6667, 0.8333, 0.07], ["N", 0.5, 0.0, 0.07], ["N", 0.6667, 0.3333, 0.07], ["N", 0.8333, 0.6667, 0.07], ["N", 0.8333, 0.1667, 0.07], ["Ga", 0.0, 0.5, 0.1123], ["Ga", 0.1667, 0.8333, 0.1123], ["Ga", 0.0, 0.0, 0.1123], ["Ga", 0.1667, 0.3333, 0.1123], ["Ga", 0.3333, 0.6667, 0.1123], ["Ga", 0.3333, 0.1667, 0.1123], ["Ga", 0.5, 0.5, 0.1123], ["Ga", 0.6667, 0.8333, 0.1123], ["Ga", 0.5, 0.0, 0.1123], ["Ga", 0.6667, 0.3333, 0.1123], ["Ga", 0.8333, 0.6667, 0.1123], ["Ga", 0.8333, 0.1667, 0.1123], ["N", 0.1667, 0.6667, 0.1262], ["N", 0.3333, 1.0, 0.1262], ["N", 0.1667, 0.1667, 0.1262], ["N", 0.3333, 0.5, 0.1262], ["N", 0.5, 0.8333, 0.1262], ["N", 0.5, 0.3333, 0.1262], ["N", 0.6667, 0.6667, 0.1262], ["N", 0.8333, 1.0, 0.1262], ["N", 0.6667, 0.1667, 0.1262], ["N", 0.8333, 0.5, 0.1262], ["N", 0.0, 0.8333, 0.1262], ["N", 1.0, 0.3333, 0.1262], ["Ga", 0.1667, 0.6667, 0.1685], ["Ga", 0.3333, 1.0, 0.1685], ["Ga", 0.1667, 0.1667, 0.1685], ["Ga", 0.3333, 0.5, 0.1685], ["Ga", 0.5, 0.8333, 0.1685], ["Ga", 0.5, 0.3333, 0.1685], ["Ga", 0.6667, 0.6667, 0.1685], ["Ga", 0.8333, 1.0, 0.1685], ["Ga", 0.6667, 0.1667, 0.1685], ["Ga", 0.8333, 0.5, 0.1685], ["Ga", 0.0, 0.8333, 0.1685], ["Ga", 1.0, 0.3333, 0.1685], ["N", 0.0, 0.5, 0.1824], ["N", 0.1667, 0.8333, 0.1824], ["N", 0.0, 0.0, 0.1824], ["N", 0.1667, 0.3333, 0.1824], ["N", 0.3333, 0.6667, 0.1824], ["N", 0.3333, 0.1667, 0.1824], ["N", 0.5, 0.5, 0.1824], ["N", 0.6667, 0.8333, 0.1824], ["N", 0.5, 0.0, 0.1824], ["N", 0.6667, 0.3333, 0.1824], ["N", 0.8333, 0.6667, 0.1824], ["N", 0.8333, 0.1667, 0.1824], ["Ga", 0.0, 0.5, 0.2247], ["Ga", 0.1667, 0.8333, 0.2247], ["Ga", 0.0, 0.0, 0.2247], ["Ga", 0.1667, 0.3333, 0.2247], ["Ga", 0.3333, 0.6667, 0.2247], ["Ga", 0.3333, 0.1667, 0.2247], ["Ga", 0.5, 0.5, 0.2247], ["Ga", 0.6667, 0.8333, 0.2247], ["Ga", 0.5, 0.0, 0.2247], ["Ga", 0.6667, 0.3333, 0.2247], ["Ga", 0.8333, 0.6667, 0.2247], ["Ga", 0.8333, 0.1667, 0.2247], ["N", 0.1667, 0.6667, 0.2385], ["N", 0.3333, 1.0, 0.2385], ["N", 0.1667, 0.1667, 0.2385], ["N", 0.3333, 0.5, 0.2385], ["N", 0.5, 0.8333, 0.2385], ["N", 0.5, 0.3333, 0.2385], ["N", 0.6667, 0.6667, 0.2385], ["N", 0.8333, 1.0, 0.2385], ["N", 0.6667, 0.1667, 0.2385], ["N", 0.8333, 0.5, 0.2385], ["N", 0.0, 0.8333, 0.2385], ["N", 1.0, 0.3333, 0.2385], ["H", 0.3333, 1.0, 0.2606], ["H", 0.1667, 0.1667, 0.2606], ["H", 0.3333, 0.5, 0.2606], ["H", 0.5, 0.8333, 0.2606], ["H", 0.6667, 0.6667, 0.2606], ["H", 0.6667, 0.1667, 0.2606], ["H", 0.8333, 0.5, 0.2606], ["H", 0.0, 0.8333, 0.2606], ["H", 1.0, 0.3333, 0.2606], ["O", 0.694, 0.438, 0.7301], ["O", 0.8644, 0.212, 0.7535], ["Pr", 0.4696, 0.2597, 0.8639], ["Pr", 0.4021, 0.4501, 0.6897], ["O", 0.5601, 0.1548, 0.8267], ["Pr", 0.1085, 0.3908, 0.753], ["O", 0.4943, 0.0948, 0.8994], ["O", 0.8634, 0.9181, 0.692], ["O", 0.1381, 0.3329, 0.8596], ["O", 0.5184, 0.0388, 0.9599], ["O", 0.1435, 0.6094, 0.8552], ["Ta", 0.2119, 0.087, 0.7326], ["O", 0.0834, 0.8226, 0.8956], ["O", 0.4559, 0.6988, 0.702], ["O", 0.5079, 0.1275, 0.6923], ["O", 0.2637, 0.1466, 0.8989], ["O", 0.6418, 0.6221, 0.6902], ["O", 0.1631, 0.3642, 0.6477], ["O", 0.0426, 0.9371, 0.754], ["Ta", 0.1533, 0.991, 0.8764], ["O", 0.6709, 0.8065, 0.7331], ["O", 0.228, 0.1693, 0.8414], ["O", 0.9734, 0.9694, 0.9604], ["O", 0.8646, 0.9468, 0.7993], ["O", 0.4433, 0.3741, 0.8158], ["Pr", 0.0103, 0.1687, 0.6782], ["O", 0.3833, 0.4945, 0.8946], ["Pr", 0.869, 0.0011, 0.7491], ["Pr", 0.4653, 0.9271, 0.864], ["Ta", 0.7124, 0.5179, 0.9314], ["O", 0.1702, 0.8334, 0.9611], ["O", 0.363, 0.822, 0.8202], ["O", 0.3619, 0.7251, 0.8919], ["Pr", 0.7796, 0.5154, 0.6824], ["O", 0.8281, 0.1586, 0.6482], ["O", 0.3044, 0.1246, 0.7721], ["O", 0.3663, 0.7884, 0.7471], ["Ta", 0.6591, 0.1537, 0.6717], ["Ta", 0.1649, 0.6995, 0.818], ["O", 0.9938, 0.501, 0.649], ["O", 0.0808, 0.1701, 0.7295], ["O", 0.751, 0.9367, 0.9066], ["Ta", 0.7399, 0.3137, 0.8228], ["O", 0.2715, 0.9511, 0.7266], ["Pr", 0.421, 0.9828, 0.7785], ["Pr", 0.145, 0.6866, 0.9284], ["O", 0.4735, 0.4352, 0.6458], ["O", 0.9615, 0.4823, 0.7404], ["Pr", 0.097, 0.9767, 0.806], ["O", 0.3968, 0.5188, 0.7507], ["Pr", 0.5247, 0.7054, 0.9258], ["Ta", 0.2627, 0.3441, 0.8253], ["Ta", 0.4816, 0.7105, 0.7457], ["O", 0.6891, 0.6391, 0.9066], ["Ta", 0.7743, 0.3225, 0.7425], ["Ta", 0.1541, 0.5352, 0.6699], ["Pr", 0.3779, 0.8827, 0.6878], ["O", 0.9657, 0.7356, 0.7002], ["Ta", 0.5096, 0.1732, 0.9373], ["O", 0.5437, 0.3459, 0.9129], ["Pr", 0.8996, 0.1336, 0.8711], ["O", 0.1358, 0.3297, 0.9615], ["O", 0.1854, 0.8413, 0.7869], ["O", 0.7194, 0.424, 0.8506], ["O", 0.1269, 0.5694, 0.7895], ["O", 0.8632, 0.2599, 0.8337], ["O", 0.1613, 0.4159, 0.7], ["O", 0.5139, 0.0077, 0.6449], ["O", 0.9829, 0.9579, 0.8595], ["O", 0.588, 0.1856, 0.7563], ["O", 0.3412, 0.5415, 0.8365], ["Pr", 0.0866, 0.7269, 0.7427], ["O", 0.0204, 0.7442, 0.8288], ["O", 0.0087, 0.1649, 0.9187], ["O", 0.9884, 0.4728, 0.9591], ["O", 0.8646, 0.5418, 0.9103], ["O", 0.3632, 0.2713, 0.7229], ["O", 0.8064, 0.6331, 0.9624], ["O", 0.3384, 0.6737, 0.9564], ["O", 0.8687, 0.707, 0.6467], ["O", 0.6839, 0.8623, 0.9619], ["O", 0.7913, 0.2878, 0.7004], ["O", 0.1676, 0.6632, 0.6974], ["O", 0.1281, 0.4608, 0.9091], ["O", 0.5054, 0.5064, 0.9564], ["Pr", 0.2953, 0.3245, 0.9306], ["Ta", 0.6918, 0.835, 0.817], ["O", 0.6406, 0.977, 0.6916], ["O", 0.8429, 0.259, 0.9065], ["O", 0.6462, 0.8076, 0.6467], ["O", 0.1553, 0.2827, 0.7926], ["O", 0.7647, 0.3929, 0.7859], ["Ta", 0.848, 0.0072, 0.9415], ["Pr", 0.5039, 0.3518, 0.7654], ["Pr", 0.8572, 0.669, 0.8683], ["O", 0.6822, 0.3153, 0.6476], ["O", 0.6641, 0.3313, 0.9582], ["O", 0.6753, 0.9476, 0.8448], ["O", 0.3609, 0.1742, 0.9581], ["O", 0.5681, 0.7905, 0.7847], ["Ta", 0.9822, 0.3285, 0.934], ["O", 0.2878, 0.9852, 0.8528], ["O", 0.1649, 0.8566, 0.6491], ["O", 0.0087, 0.0076, 0.6437], ["Ta", 0.6654, 0.8066, 0.6865], ["Ta", 0.0181, 0.867, 0.6699], ["Ta", 0.2532, 0.53, 0.8732], ["O", 0.3112, 0.6623, 0.648], ["O", 0.1442, 0.036, 0.6911], ["O", 0.7027, 0.6956, 0.8343], ["O", 0.844, 0.1608, 0.9614]]}, "definitions": "The barrier for holes is the channel's valence edge less the insulator's, and that for electrons is the insulator's conduction edge less the channel's. By our own rule, the glass's valence edge passes over one filled level for every 20 anions, which in oxides usually puts it 0.2 to 0.7 eV under the highest, and with nitrogen can put it further. Its conduction edge passes over up to as many empty levels that are spread over fewer than ten atoms.", "run_times": ["r²SCAN and HSE06 on the channel's crystal in our DFT code (4 atoms): 11 s on 16 vCPUs (Intel Xeon).", "melt, quench and vibrations of the glass with PET-MAD, 6 runs (96 atoms): 1,605 to 1,787 s each on 4 vCPUs (AMD EPYC).", "r²SCAN relaxation of the glass in our DFT code, 6 runs (96 atoms): 270 to 1,523 s each on 16 vCPUs (Intel Xeon).", "levels of the glass in our DFT code, once with HSE06 and twice with dielectric-dependent PBE0, 6 runs (96 atoms): 278 to 512 s each on 16 vCPUs (Intel Xeon).", "melt and quench of the insulator on the channel with PET-MAD, 10 runs (279 atoms): 1,014 to 1,425 s each on 16 vCPUs (AMD EPYC).", "r²SCAN relaxation of the stack in our DFT code, 10 runs (369 atoms): 547 to 2,892 s each on 16 vCPUs (Intel Xeon)."]}